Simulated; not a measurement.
{"material": "rutile TiO₂ with 1 Al for Ti and 1 interstitial H in 8 formula units, in the lowest arrangement found, as a (110) film clamped to the lattice of SnO₂", "wanted": "its permittivity, soft modes and gap, as a capacitor's dielectric", "series": ["rutile TiO₂ with 1 Al for Ti in 8 formula units, made neutral, in the lowest arrangement found, as a (110) film clamped to the lattice of SnO₂: what makes it neutral changes", "rutile TiO₂ with 1 Al for Ti and 1 interstitial H in 8 formula units, in the lowest arrangement found, as a (110) film clamped to the lattice of an electrode: the electrode changes", "rutile TiO₂ with 1 Al for Ti and 1 interstitial H in 8 formula units, in the lowest arrangement found, as a (hkl) film clamped to the lattice of SnO₂: the film's plane changes"], "method": "Plane-wave PAW DFT in VASP 6.6.1 (a patched build, r10), at 0 K and without spin, in a neutral periodic cell, Ti₇AlHO₁₆. It has a cutoff of 600 eV, mostly the GW potentials, a correction for Pulay stress, and 16 k-points, moved a quarter of a step off Γ. The learned potential PET-MAD relaxed all 5 distinct arrangements of the added and missing atoms, and the film keeps the stress-free cell's. It then searched for distortions from 33 shaken starts, and PBEsol relaxed its lowest 3 minima and went on from the lowest. The arrangements had two searches, of which the second and longer favoured symmetric ones, and replaced the first only if PBEsol put it 3 meV per formula unit lower. Each functional relaxed the atoms and the lattice itself, and went on downhill wherever a vibration at Γ was unstable, alone or with a strain, whose stiffness was taken from the learned potential. So only distortions with this cell's period were tried. The film is a bulk cell with no surfaces, which can stretch and shear out of its plane. Its strain is counted from the stress-free cell's lattice in the same functional, with the shear that its dopants' order gives it, and is positive in tension. The electrode gives only its lattice, which is relaxed in that functional without spin. The misfit is between the two crystals' lattices, each averaged to its ideal phase's symmetry. Force constants are by central differences: along all 72 directions in PBEsol, and along the soft and polar ones (12 in r²SCAN+rVV10 and 13 in the LDA) in the others, with PBEsol's between the rest. Optical permittivities and Born charges are by perturbation theory, which VASP doesn't have for meta-GGAs. So each permittivity that is labelled r²SCAN+rVV10 has that functional's structure and forces, but PBEsol's optical part and Born charges on that structure. For fields of 1 MV/cm, the atoms are relaxed at fixed strain under the field's forces on their zero-field Born charges, with the symmetry that the field leaves. Gaps are on a finer mesh through Γ. A hybrid's is for the r²SCAN+rVV10 structure, as PBEsol's gap there plus the hybrid's change from it on a coarse mesh. The dielectric-dependent hybrid is PBE0 with its share of exact exchange set to 1 over PBEsol's mean optical permittivity there.", "definitions": "Permittivities are relative and at fixed strain, for one domain with classical ions at 0 K, and have no part from moving walls, hopping defects or carriers. a, b and c are the conventional axes of the ideal rutile structure, as this cell deforms them. Where it shears them, values along a, b and c are along the three perpendicular directions that lie nearest to them. A mean is a third of the trace. A numerical range is for every force constant being 0.1 eV/Å² stiffer or softer, and a permittivity is given as over a value where a direction that carries a dipole is too flat to resolve. The permittivity between two fields is the change in electric displacement over the change in field, each applied to the relaxed cell. An axis's soft mode is the lowest transverse vibration that gives at least a tenth of the ions' permittivity along it, or else the one that gives most. Where several give about a tenth, a slight change in the forces can change which that is. Even with no strain, a film's plane can split equal vibrations, and so their share. A negative frequency is an imaginary one. A polar distortion is one that allows a polarisation which the ions on their ideal sites wouldn't, and may be only a dopant's off-centring. Shifts are from the nearest ideal sites, less the anions' mean shift. Their polarisation has no part from the electrons, and includes that of the atoms that move around a dopant or vacancy, which isn't ferroelectricity. Space groups hold within 0.012 Å, and coordinations are Hoppe's effective ones. A cell's framework is the bonds of the cations on Ti's sites, up to 1.3 times each one's mean length. The cell counts as its phase while it keeps most of the ideal framework's bonds, gains few others, and keeps roughly its shape, so it may be tilted, distorted, or rebuilt around a dopant.", "known_errors": ["Against measurements, where the first method is judged by marks that were set beforehand. In these checks alone, a cell with any polar distortion counts as having a 1/ε of 0, since none of the measured crystals is ferroelectric.", "1/ε of rutile, anatase, SnO₂ and GeO₂ at room temperature, in r²SCAN+rVV10, PBEsol and the LDA: 7 values are off by a mean 27%, 31% and 21%, or with signs −23%, −31% and −19% (mark 20%). That misses.", "1/ε of rutile, titanates and BaZrO₃ under 50 K, in r²SCAN+rVV10, PBEsol and the LDA: 6 values are off by a mean 32%, 49% and 31%, or with signs −27%, −49% and −2.7% (mark 20%). That misses.", "1/ε between undoped oxides or their axes, in r²SCAN+rVV10, PBEsol and the LDA: 20 changes are off by 23%, 24% and 26% of their mean size (mark 50%); the sign is right in 20, 20 and 20 of 20 (mark 80%). That passes. Scored again afterwards, with each polar cell's own permittivity: 20 changes are off by 24%, 26% and 26% of their mean size; the sign is right in 20, 19 and 20 of 20.", "1/ε with doping or alloying, in rutile, perovskites and MgO, where Al in rutile has only a sign, in r²SCAN+rVV10, PBEsol and the LDA: 7 changes are off by 132%, 122% and 136% of their mean size (mark 50%); the sign is right in 8, 5 and 7 of 10 (mark 80%). That misses. Scored again afterwards, with each polar cell's own permittivity: 7 changes are off by 62%, 72% and 63% of their mean size; the sign is right in 8, 6 and 7 of 10.", "Anatase's soft mode under strain, with no measurement on strained rutile, in r²SCAN+rVV10, PBEsol and the LDA: 3 changes are off by 113%, 121% and 62% of their mean size (mark 50%); the sign is right in 3, 3 and 3 of 3 (mark 100%). That misses.", "SrTiO₃'s permittivity between ±1 MV/cm at room temperature, from a fit that is probably extrapolated, and which of two directions in rutile a field lowers more, in r²SCAN+rVV10, PBEsol and the LDA: 1 value is off by 39%, 54% and 17%, or with signs 39%, 54% and 17% (mark 30%); the sign is right in 1, 1 and 1 of 1 (mark 100%). That misses.", "Undoped oxides' soft modes at room temperature, in r²SCAN+rVV10, PBEsol and the LDA: 11 values are off by a mean 17%, 27% and 15%, or with signs −14%, −27% and −9% (mark 15%). That misses.", "Lattice constants from rutile to RuO₂, IrO₂ and SnO₂, in r²SCAN+rVV10, PBEsol and the LDA: 6 changes are off by 10%, 17% and 16% of their mean size (mark 20%); the sign is right in 6, 6 and 6 of 6 (mark 100%). That passes.", "Undoped oxides' lattice constants at room temperature, in r²SCAN+rVV10, PBEsol and the LDA: 12 values are off by a mean 0.2%, 0.3% and 1.2%, or with signs −0.2%, −0.3% and −1.2% (mark 0.5%). That passes.", "Undoped oxides' optical permittivity, which for the first method is PBEsol's on its structure, in r²SCAN+rVV10, PBEsol and the LDA: 7 values are off by a mean 15%, 16% and 15%, or with signs 15%, 16% and 15% (mark 10%). That misses.", "Undoped oxides' gaps, mostly optical ones, in HSE06, the dielectric-dependent hybrid, r²SCAN+rVV10, PBEsol and the LDA: 18 values are off by a mean 8%, 6%, 29%, 42% and 40%, or with signs −2.6%, 3.0%, −29%, −42% and −40% (mark 10%); 11 changes are off by 38%, 20%, 38%, 48% and 43% of their mean size (mark 50%); the sign is right in 10, 11, 10, 9 and 10 of 11 (mark 80%). That passes.", "Undoped rutile TiO₂ is much too soft here. Its permittivity in r²SCAN+rVV10 is about 270 along a and 440 along c, against a measured 90 and 167 at room temperature, and 115 and 251 at 4 K (Samara and Peercy). So it probably turns polar too readily with strain or dopants. In PBEsol even the stress-free crystal distorts, by its vibration at (½, ½, ¼), which the real one doesn't.", "A ferroelectric cell's permittivity is that of one frozen domain. So a dopant or strain that makes it more polar can lower it here, and yet raise it at room temperature, by bringing the Curie point nearer. No such permittivity has a check against measurements.", "A finer k-mesh moved a soft mode's force constant by up to 0.1 eV/Å² in rutile, anatase and SrTiO₃, which is about 3% of a permittivity of 100, and 30% of one of 1,000. Equivalent axes can differ by as much. Four cases were repeated whole on finer meshes, which moved their gaps by under 1%.", "In the first 63 repeats in Quantum ESPRESSO, with other potentials, PBEsol's 1/ε differed by a median 3%. Soft crystals differed more: KTaO₃'s permittivity was about 330 here and 2,500 there, and BaO's 109 and 75.", "A doped cell is one arrangement, and not an average over them. So the arrangement, and the cell's shape, can decide the sign of a change, and of a trend with the share.", "The learned potential slightly favours polar forms. Of the first 135 cells that were searched again from another seed, two ended lower, by 1 and 4 meV per formula unit. "], "doubts": ["Some of these results are doubtful; see the notes after them."], "static_permittivity_normal_to_the_film": {"r²SCAN+rVV10": 54.1, "PBEsol": 58.1, "LDA": 54.6}, "static_permittivity_along_a_b_c": {"r²SCAN+rVV10": [52.0, 60.7, 52.0], "PBEsol": [54.3, 56.9, 54.9], "LDA": [50.0, 56.6, 58.9]}, "mean_static_permittivity": {"r²SCAN+rVV10": 54.9, "PBEsol": 55.4, "LDA": 55.2}, "principal_static_permittivities": {"r²SCAN+rVV10": [46.3, 51.5, 67.0], "PBEsol": [46.7, 53.1, 66.4], "LDA": [49.8, 50.0, 65.7]}, "optical_permittivity_along_a_b_c": {"PBEsol on the r²SCAN+rVV10 structure": [5.99, 6.15, 6.37], "PBEsol": [5.9, 6.07, 6.26], "LDA": [6.04, 6.22, 6.46]}, "normal to the film": {"static_permittivity's_numerical_range": {"r²SCAN+rVV10": [51.8, 57.0], "PBEsol": [54.2, 63.9], "LDA": [51.7, 58.4]}, "permittivity_between_fields_of_±1_MV_per_cm": {"r²SCAN+rVV10": 52.7, "PBEsol": 58.8, "LDA": 52.3}, "polarisation_gained_in_each_field_uC_per_cm2": {"r²SCAN+rVV10": [4.64, 4.52], "PBEsol": [5.88, 4.36], "LDA": [4.75, 4.34]}, "energy_stored_in_each_field_J_per_cm3": {"r²SCAN+rVV10": [2.29, 2.23], "PBEsol": [2.93, 2.09], "LDA": [2.34, 2.1]}}, "soft_mode_along_a_b_c_per_cm": {"r²SCAN+rVV10": [62, 81, 81], "PBEsol": [55, 120, 85], "LDA": [62, 81, 81]}, "its_share_of_the_ions'_permittivity": {"r²SCAN+rVV10": [0.14, 0.18, 0.18], "PBEsol": [0.28, 0.13, 0.14], "LDA": [0.22, 0.1, 0.15]}, "the_cell's_lowest_and_highest_optical_vibration_per_cm": {"PBEsol": [55, 3080]}, "gap_eV": {"r²SCAN+rVV10": 2.72, "PBEsol": 2.43, "LDA": 2.4, "HSE06": 3.93, "dielectric-dependent hybrid": 3.84}, "dielectric-dependent_hybrid's_share_of_exact_exchange": 0.162, "space_group": {"r²SCAN+rVV10": "P1, whose arrangement is itself polar", "PBEsol": "P1, whose arrangement is itself polar", "LDA": "P1, whose arrangement is itself polar"}, "a_b_c_A": {"r²SCAN+rVV10": [4.608, 4.548, 3.201], "PBEsol": [4.616, 4.551, 3.211], "LDA": [4.568, 4.504, 3.192]}, "angles_deg": {"r²SCAN+rVV10": [89.6, 89.7, 93.5], "PBEsol": [89.6, 89.7, 93.9], "LDA": [89.6, 89.7, 94.2]}, "volume_per_formula_unit_A3": {"r²SCAN+rVV10": 33.48, "PBEsol": 33.65, "LDA": 32.74}, "mean_polar_shift_of_Ti_along_a_b_c_A": {"r²SCAN+rVV10": [0.047, -0.058, 0.083], "PBEsol": [0.048, -0.061, 0.1], "LDA": [0.051, -0.058, 0.108]}, "polarisation_of_the_ions'_shifts_by_formal_charges_uC_per_cm2": {"r²SCAN+rVV10": 17.2, "PBEsol": 19.5, "LDA": 21.4}, "as_a_film": {"normal_along_a_b_c": [0.7, 0.71, 0.0], "electrode's_a_c_A": {"r²SCAN+rVV10": [4.747, 3.201], "PBEsol": [4.769, 3.211], "LDA": [4.724, 3.192]}, "strain_of_a_c_that_sets_the_plane_percent": {"r²SCAN+rVV10": [3.68, 8.79], "PBEsol": [3.97, 9.43], "LDA": [4.09, 9.56]}, "mean_stress_in_the_plane_GPa": {"r²SCAN+rVV10": 17.1, "PBEsol": 15.8, "LDA": 18.1}, "energy_over_the_stress-free_cell_meV_per_formula_unit": {"r²SCAN+rVV10": 286.2, "PBEsol": 284.5, "LDA": 325.9}}, "what_explains_them_in_r²SCAN+rVV10": {"by_element": {"Al": {"mean_bond_A": 1.975, "shortest_bond_A": 1.95, "coordination": 6.0, "largest_shift_A": 0.12, "mean_PBEsol_born_charge_along_a_b_c_e": [3.64, 3.63, 4.04]}, "Ti": {"mean_bond_A": 1.925, "shortest_bond_A": 1.741, "coordination": 4.6, "largest_shift_A": 0.38, "mean_PBEsol_born_charge_along_a_b_c_e": [5.32, 5.51, 5.61]}, "O": {"largest_shift_A": 0.34, "mean_PBEsol_born_charge_along_a_b_c_e": [-2.59, -2.68, -2.74]}, "H": {"mean_bond_A": 0.984, "shortest_bond_A": 0.984, "coordination": 1.0, "largest_shift_A": 0.28, "mean_PBEsol_born_charge_along_a_b_c_e": [0.61, 0.73, 0.46]}}, "framework's_bonds": {"ideal": 48, "lost": 4, "new": 0}, "valence_edge": {"over_the_mean_potential_at_the_oxygen_cores_eV": 122.53, "elements'_shares": {"O": 0.98}}, "conduction_edge": {"over_the_mean_potential_at_the_oxygen_cores_eV": 125.26, "elements'_shares": {"Ti": 0.95, "O": 0.05}}}, "changes": {"from": "rutile TiO₂ with 1 Al for Ti and 1 interstitial H in 8 formula units, in the lowest arrangement found, as a (110) film at 0% biaxial strain", "1000 over the static permittivity normal to the film": {"r²SCAN+rVV10": 7.5, "PBEsol": 6.8, "LDA": 11.8, "methods_agree_on_the_sign": "yes"}, "1000 over the mean static permittivity": {"r²SCAN+rVV10": 7.9, "PBEsol": 9.7, "LDA": 9.7, "methods_agree_on_the_sign": "yes"}, "the permittivity between fields of ±1 MV/cm normal to the film": {"r²SCAN+rVV10": -84.3, "PBEsol": -92.2, "LDA": -64.7, "methods_agree_on_the_sign": "yes"}, "the gap, in eV": {"r²SCAN+rVV10": 0.21, "PBEsol": 0.28, "LDA": 0.25, "HSE06": 0.21, "dielectric-dependent hybrid": 0.35, "methods_agree_on_the_sign": "yes"}}, "r²SCAN+rVV10_structure": {"cell_A": [[4.438, 4.436, 0.045], [4.775, -4.654, -0.005], [-4.608, 0.102, -6.422]], "fractional_positions": {"Al": "0.3726 0.8568 0.7499", "Ti": "0.1386 0.6758 0.2778; 0.9010 0.4197 0.7748; 0.2201 0.2766 0.4693; 0.6103 0.1167 0.2782; 0.0039 0.0217 0.9662; 0.7314 0.7084 0.4625; 0.4827 0.4479 0.9595", "O": "0.3967 0.1628 0.7787; 0.3601 0.5524 0.7385; 0.0611 0.7497 0.5081; 0.4486 0.7425 0.5078; 0.1083 0.3144 0.2341; 0.1405 0.9444 0.2789; 0.1994 0.5165 0.0057; 0.8872 0.1038 0.7693; 0.8830 0.6844 0.7431; 0.5470 0.2604 0.5012; 0.9376 0.2560 0.4999; 0.6242 0.4248 0.2403; 0.3126 0.9889 0.9994; 0.6974 0.9457 0.9831; 0.6345 0.8401 0.2783; 0.8023 0.5335 0.0003", "H": "0.7271 0.8059 0.9952"}}, "notes_on_the_results": {"doubts": ["In r²SCAN+rVV10, PBEsol and the LDA the cell is polar, so its permittivity may be a frozen ferroelectric's, and far from that at room temperature."]}, "run_times": ["a search with the learned potential PET-MAD, 3 runs (12 to 25 atoms): 35 to 136 s each on 16 vCPUs (AMD EPYC).", "a search with the learned potential PET-MAD (25 atoms): 141 s on 32 vCPUs (AMD EPYC).", "PBEsol relaxation in VASP, 12 runs (12 to 25 atoms): 206 to 1,287 s each on 16 vCPUs (AMD EPYC, Intel Xeon).", "PBEsol forces on displaced atoms in VASP, 24 runs (25 atoms): 622 to 1,357 s each on 16 vCPUs (AMD EPYC, Intel Xeon).", "r²SCAN+rVV10 relaxation in VASP, 3 runs (12 to 25 atoms): 706 to 1,220 s each on 16 vCPUs (AMD EPYC).", "PBEsol permittivity and Born charges by perturbation theory in VASP, 3 runs (25 atoms): 928 to 1,040 s each on 16 vCPUs (AMD EPYC).", "r²SCAN+rVV10 forces on displaced atoms in VASP, 15 runs (25 atoms): 432 to 1,680 s each on 16 vCPUs (AMD EPYC, Intel Xeon).", "r²SCAN+rVV10 relaxation under constant forces in VASP, 2 runs (25 atoms): 1,198 to 1,730 s each on 16 vCPUs (AMD EPYC).", "r²SCAN+rVV10 levels on a fine mesh in VASP (25 atoms): 531 s on 16 vCPUs (AMD EPYC).", "PBEsol relaxation under constant forces in VASP, 2 runs (25 atoms): 275 to 328 s each on 16 vCPUs (Intel Xeon).", "PBEsol levels on a fine mesh in VASP, 3 runs (25 atoms): 139 to 257 s each on 16 vCPUs (AMD EPYC, Intel Xeon).", "LDA relaxation in VASP, 3 runs (12 to 25 atoms): 497 to 656 s each on 16 vCPUs (AMD EPYC).", "LDA forces on displaced atoms in VASP, 7 runs (25 atoms): 157 to 1,575 s each on 16 vCPUs (AMD EPYC, Intel Xeon).", "LDA permittivity and Born charges by perturbation theory in VASP (25 atoms): 772 s on 16 vCPUs (Intel Xeon).", "LDA relaxation under constant forces in VASP, 2 runs (25 atoms): 340 to 473 s each on 16 vCPUs (AMD EPYC).", "LDA levels on a fine mesh in VASP (25 atoms): 339 s on 16 vCPUs (AMD EPYC).", "HSE06 single point in VASP, 2 runs (25 atoms): 491 to 621 s each on 32 vCPUs (AMD EPYC, Intel Xeon).", "dielectric-dependent hybrid single point in VASP (25 atoms): 509 s on 32 vCPUs (AMD EPYC)."]}